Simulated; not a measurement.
{"formula": "SrLa2Al2O7", "space_group": "I4/mmm", "property": "point defect", "of": {"defect": "Tb on La's site"}, "method": {"name": "HSE06 supercell at one k-point, with the atoms held where r²SCAN left them after a search in PBEsol, and corrected for its size, with the 4f electrons of Tb held in the core, as many as Tb³⁺ has", "program": "VASP 6.6.1, with our DFT code for the band gap and the permittivities, and pydefect 0.10.1 for the correction", "known_error": "This sort of defect wasn't checked systematically, but donors' levels deeper than 0.1 eV were 0.3 eV from measured ones on average, and anion vacancies' 0.5 eV; any level at which the 4f shell of Tb gains or loses an electron is missing, and so is any charge that needs one."}, "notes": ["Charges from +2 to −2 were calculated, in a supercell of 108 atoms whose images lie 11.3 Å apart. There, at one mean-value k-point, away from Γ, VASP relaxed 17 defect structures with PBEsol, and then, with r²SCAN, the best at each charge that the defect held. A relaxation stops, often at its first step in the second functional, once it is predicted to gain under 4 meV more in the first or 8 meV in the second, and that gain is counted. One that runs out of steps may have up to 50 meV left. The size correction (after Kumagai and Oba) uses a static permittivity of 20 to 26 by axis.", "An electron that might trap itself beside it wasn't sought.", "The remaining notes are on the crystal's structure and ground state.", "The gap in r²SCAN is typically 20 to 30% too narrow, by our tests."], "caution": "Some of these results are doubtful; see the notes after them.", "values": {"stable_charges": null, "transition_levels": null}, "structure": {"cell": {"a": 3.751, "c": 20.582}, "sites": [["Sr", "2a", 0, 0, 0], ["La", "4e", 0, 0, 0.1801], ["Al", "4e", 0, 0, 0.4107], ["O", "2b", 0, 0, 0.5], ["O", "4e", 0, 0, 0.2992], ["O", "8g", 0, 0.5, 0.099]], "relaxed_in": "r²SCAN", "starting_structure": "a calculated one from the Materials Project"}, "ground_state": {"method": "r²SCAN", "program": "our DFT code", "energy_above_hull_meV_per_atom": 8, "magnetic_order": "none"}, "notes_on_the_results": {"notes": ["VASP then ran HSE06 on two of the defect's structures and on the perfect cell, with the atoms held. Those are the states that were stable in r²SCAN or might become so, and the hybrid hasn't tested any other charge. The valence-band top is the perfect cell's highest level, moved by r²SCAN's step from its k-point to the true top, and the gap of 4.4 eV is HSE06's by our DFT code.", "Its levels in HSE06 aren't settled, since the study in r²SCAN, with self-interaction taken out, traps a hole on it, and the hybrid binds it less than that study does, and by under 0.6 eV if at all, on a structure from that study.", "Counting from the valence-band top, the study from r²SCAN's energies, in the same gap, has (+1/0) at 0.41 eV. That study's energy at a charge of +1 isn't plain r²SCAN's, whose self-interaction tends to spread a carrier. The trapped hole's energy is taken from its orbital, as calculated in the same structure without that carrier. Not all of that study's levels are settled.", "These further numbers aren't settled. By HSE06's own states, at +1 and 0, (+1/0) lies 0.00 eV above the valence-band top."]}, "run_times": {"this_property": ["Our DFT code, r²SCAN single point (12 atoms, 72 k-points): 7 s on 4 vCPUs (Intel Xeon Platinum 8488C).", "Our DFT code, HSE06 single point with band energies (12 atoms, 49 k-points, bands at 4 k-points): 49 s on 16 vCPUs (AMD EPYC).", "Our DFT code, r²SCAN single point with band energies (12 atoms, 144 k-points, bands at 4 k-points): 8 s on 4 vCPUs (Intel Xeon).", "Our DFT code, r²SCAN DFPT Γ-point phonons, permittivity and Born charges with their ground state (12 atoms, 72 k-points, further k-points of its own for the field's response): 82 s on 4 vCPUs (Intel Xeon Platinum 8124M).", "pydefect, finite-size charge corrections, 21 runs: 2 to 8 s each on 4 vCPUs, summing to 74 s.", "Its runs, timed or not, include those on the perfect crystal, and the semilocal search for the defect's structures."]}}